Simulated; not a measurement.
{"formula": "AgZnInSe3", "space_group": "Cm", "property": "relaxed structure and formation energy", "method": {"name": "r²SCAN+rVV10", "program": "dft", "known_error": "On compounds with a large volume per atom in our tests, it missed measured formation enthalpies by 0.06 eV per atom and volumes by 1.7% on average. Its competing phases and elements may have used one too. Put on one zero, their energies agreed within 0.13 meV per atom in nine of ten, but about one magnetic run in fifty ended in another state."}, "notes": ["A learned potential took the relaxation's first steps, and DFT finished it. No distortion of lower symmetry was looked for, except any that an order of spins or orbitals brings, so the crystal may be unstable against one.", "The hull is built from a list of measured and predicted phases of these elements, in the same method. Most of those were relaxed by a learned potential and then loosely by DFT, which in a few left the potential's cell as it was.", "In our tests the cohesive energies of 22 transition metals missed by 0.4 eV per atom on average, and a compound carries its elements' errors in proportion.", "A label such as Se1 counts that element's sites, in the structure's order.", "The formation energy is relative to fcc Ag, hcp Zn, fcc In and trigonal Se.", "Our list of phases has no other structure of this formula, so none was compared.", "r²SCAN+rVV10 puts Cu's and Ag's filled d levels too high, so such a compound's gap is typically 0.6 to 1.1 eV too narrow, and can close."], "caution": "Some of these results are doubtful; see the notes after them.", "values": {"formation_energy_eV_per_atom": -0.591, "energy_above_hull_meV_per_atom": 18, "cohesive_energy_eV_per_atom": 3.19, "band_gap_eV": 0.37, "gap_is_direct": false, "least_direct_gap_eV": 0.39, "density_g_per_cm3": 5.64, "volume_Å3_per_atom": 25.76, "magnetic_order": "none", "dimensions_of_bonding": 3, "is_polar": true, "nearest_neighbours_Å": {"Zn–Se": 2.4, "In–Se": 2.55, "Ag–Se": 2.62}, "neighbours": {"Ag": "4 Se (2 at 2.62, 1 at 2.63 and 1 at 2.65 Å) [AgSe₄ tetrahedron, angles 104 to 111°]", "Zn": "4 Se (1 at 2.40, 2 at 2.46 and 1 at 2.48 Å) [ZnSe₄ tetrahedron, angles 107 to 114°]", "In": "4 Se (1 at 2.55, 1 at 2.59 and 2 at 2.63 Å) [InSe₄ tetrahedron, angles 104 to 111°]", "Se1": "1 Zn at 2.48 Å, 2 In at 2.63 Å and 1 Ag at 2.65 Å", "Se2": "1 Zn at 2.40 Å, 1 In at 2.55 Å and 2 Ag at 2.62 Å", "Se3": "2 Zn at 2.46 Å, 1 In at 2.59 Å and 1 Ag at 2.63 Å"}, "lowest_mixture_of_other_formulas": [{"formula": "AgInSe2", "space_group": "I-42d", "share_of_atoms": 0.667, "formation_energy_eV_per_atom": -0.499, "structure_is_from": "the Materials Project"}, {"formula": "ZnSe", "space_group": "F-43m", "share_of_atoms": 0.333, "formation_energy_eV_per_atom": -0.828, "structure_is_from": "the Materials Project"}], "energy_above_that_mixture_meV_per_atom": 18}, "structure": {"cell": {"a": 13.861, "b": 4.132, "c": 5.985, "beta": 115.6}, "sites": [["Ag", "2a", 0, 0, 0], ["Zn", "2a", 0.3405, 0, 0.3465], ["In", "2a", 0.6696, 0, 0.6629], ["Se", "2a", 0.1792, 0, 0.9424], ["Se", "2a", 0.496, 0, 0.2661], ["Se", "2a", 0.8344, 0, 0.5642]], "relaxed_in": "r²SCAN+rVV10", "before_relaxation": {"source": "a calculated one, made by putting other elements into a structure from the Materials Project or the Crystallography Open Database and relaxing it with the learned potential PET-OMat", "space_group": "Cm", "cell": {"a": 14.082, "b": 4.235, "c": 6.04, "beta": 115.37}, "sites": [["Ag", "2a", 0, 0, 0], ["Zn", "2a", 0.3414, 0, 0.3398], ["In", "2a", 0.6712, 0, 0.6586], ["Se", "2a", 0.1788, 0, 0.9362], ["Se", "2a", 0.4977, 0, 0.26], ["Se", "2a", 0.8363, 0, 0.5605]]}}, "notes_on_the_results": {"notes": ["With a gap as narrow as this crystal's, r²SCAN+rVV10 can put the wrong valley lowest, as it does in Ge.", "Through its 4 Se, Ag shares corners with 2 Ag (Ag–Se–Ag 104°), 5 Zn and 5 In. Through its 4 Se, Zn shares corners with 5 Ag, 2 Zn (Zn–Se–Zn 114°) and 5 In. Through its 4 Se, In shares corners with 5 Ag, 5 Zn and 2 In (In–Se–In 104°).", "No moments survive from a start with parallel spins.", "The band gap is indirect, from the zone-boundary point k = (1, 0, 0) to Γ. The least direct gap lies at Γ. Here k is in the reciprocal axes of the conventional cell."]}, "run_times": {"relaxation_and_ground_state": ["The learned potential PET-MAD, first guess at the structure, which DFT may not use (6 atoms): 11 s on 4 vCPUs (AMD EPYC).", "r²SCAN+rVV10 single point, 3 runs (6 atoms): from 9 s (72 k-points, light settings) to 14 s (64 k-points, spin-polarised) on 4 vCPUs, summing to 35 s.", "r²SCAN+rVV10 single point, 2 runs (6 atoms): 5 s (243 k-points) and 9 s (384 k-points) on 16 vCPUs (AMD EPYC).", "r²SCAN+rVV10 relaxation (6 atoms, 135 k-points, 5 steps): 20 s on 4 vCPUs (Intel Xeon 6975P-C).", "r²SCAN+rVV10 single point with band energies (6 atoms, 144 k-points, bands at 283 k-points): 49 s on 4 vCPUs (Intel Xeon Platinum 8259CL).", "r²SCAN+rVV10 single point with band energies (6 atoms, 144 k-points, bands at 10 k-points): 3 s on one H100 GPU.", "Together these used 11 vCPU-minutes and 3 s of an H100."]}}